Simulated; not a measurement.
{"formula": "HgCdTe2", "space_group": "P3m1", "property": "point defect", "of": {"defect": "Cd on Hg's site"}, "method": {"name": "HSE06 supercell at one k-point, with the atoms held where r²SCAN+rVV10 left them after a search in PBEsol, and corrected for its size", "program": "VASP 6.6.1, with our DFT code for the band gap and the permittivities, and pydefect 0.10.1 for the correction", "known_error": "This sort of defect wasn't checked systematically, but donors' levels deeper than 0.1 eV were 0.3 eV from measured ones on average, and anion vacancies' 0.5 eV."}, "notes": ["An electron that might trap itself beside it wasn't sought. Only the nearest neighbours are listed, so longer bonds may be left out.", "The remaining notes are on the crystal's structure and ground state.", "With spin–orbit coupling a gap in r²SCAN+rVV10 is usually too narrow, so it needn't be nearer the real one than the gap without."], "caution": "Some of these results are doubtful; see the notes after them.", "structure": {"cell": {"a": 4.606, "c": 7.556}, "sites": [["Hg", "1a", 0, 0, 0], ["Cd", "1b", "1/3", "2/3", 0.4985], ["Te", "1a", 0, 0, 0.3747], ["Te", "1b", "1/3", "2/3", 0.8731]], "relaxed_in": "r²SCAN+rVV10", "starting_structure": "a calculated one from the Open Quantum Materials Database"}, "values": {"host_band_gap_eV": 0.61, "stable_charges": [0], "transition_levels": []}, "ground_state": {"method": "r²SCAN+rVV10", "program": "our DFT code", "energy_above_hull_meV_per_atom": 9, "magnetic_order": "none"}, "notes_on_the_results": {"notes": ["Charges from +2 to −2 were calculated, in a supercell of 48 atoms whose images lie 11.9 Å apart. There, at one mean-value k-point, away from Γ, VASP relaxed 17 defect structures with PBEsol, and then, with r²SCAN+rVV10, the best at each charge that the defect held. A relaxation stops, often at its first step in the second functional, once it is predicted to gain under 4 meV more in the first or 8 meV in the second, and that gain is counted. One that runs out of steps may have up to 50 meV left. The size correction (after Kumagai and Oba) uses a static permittivity of 14.0 to 14.4 by axis, from our DFT code's perturbation theory with r²SCAN. That functional gives this crystal a direct gap of only 0.24 eV, so the permittivity is a rough one, from a coarse k-mesh that avoids the points of high symmetry.", "VASP then ran HSE06 on one of the defect's structures and on the perfect cell, with the atoms held. Those are the states that were stable in r²SCAN or might become so, and the hybrid hasn't tested any other charge. The valence-band top is the perfect cell's highest level, moved by r²SCAN's step from its k-point to the true top, and the gap of 0.6 eV is HSE06's by our DFT code. Spin–orbit coupling is left out, and may narrow that gap by up to a few tenths of an eV.", "The defect is neutral at every Fermi level, with no level found in the gap. No positive state was found to be stable in the gap. No negative state was found to be stable in the gap.", "Counting from the valence-band top, the study from r²SCAN+rVV10's energies, in the same gap, has no level in the gap.", "At a charge of 0, it has 4 Te at 2.82 Å, where Hg had 4 Te at 2.83 Å.", "Another form of this crystal is 5 meV per atom lower, so this one may be unstable to a distortion that this supercell can't hold.", "The remaining notes are on the crystal's structure and ground state.", "In r²SCAN+rVV10, a gap as narrow as this crystal's is often half the real one, or less."]}, "run_times": {"this_property": ["Our DFT code, r²SCAN single point, 2 runs (4 atoms): 4 s (75 k-points) and 8 s (320 k-points) on 4 vCPUs (AMD EPYC).", "Our DFT code, r²SCAN single point with band energies, 4 runs (4 atoms, 196 k-points): from 7 s (bands at 7 k-points) to 11 s (bands at 117 k-points) on 4 vCPUs (AMD EPYC), summing to 35 s.", "Our DFT code, HSE06 single point (4 atoms, 144 k-points): 26 s on 16 vCPUs (AMD EPYC).", "Our DFT code, HSE06 single point with band energies (4 atoms, 144 k-points, bands at 4 k-points): 45 s on 16 vCPUs (AMD EPYC).", "Our DFT code, r²SCAN DFPT permittivity and Born charges with their ground state (4 atoms, 75 k-points): 2.5 min on 4 vCPUs (AMD EPYC).", "Our DFT code, r²SCAN DFPT Γ-point phonons with their ground state (4 atoms, 75 k-points): 6.7 min on 4 vCPUs (AMD EPYC).", "pydefect, finite-size charge corrections, 14 runs: 2 to 3 s each on 4 vCPUs, summing to 30 s.", "Its runs, timed or not, include those on the perfect crystal, and the semilocal search for the defect's structures."]}}